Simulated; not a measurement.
{"formula": "Co2Pt", "space_group": "Cm", "property": "plasma frequency and Fermi velocity", "method": {"name": "r²SCAN", "program": "The DFT code and BoltzTraP2 26.3.1", "known_error": "In our tests on 28 metals, its plasma frequencies missed the measured ones by 13% in the median and were mostly too high, most of all in the magnets Fe and FeSn, at 1.7 and 2.6 times the measured."}, "notes": ["BoltzTraP2 interpolated the bands from 1926 irreducible k-points. The sums over the Fermi surface are at 300 K, without spin–orbit coupling. The plasma frequency is Drude's, unscreened. All electrons are taken to have one mean free path λ, which isn't calculated. Correlations that make electrons heavier are left out.", "These are the figures of the magnetic order that is given, and can change much with that order.", "The remaining notes are on the crystal's structure and ground state.", "r²SCAN puts the magnetic metals Cr, Fe and Co too low in energy beside many of their compounds, so one that has been made can seem unstable, most of all where that element is among its competing phases.", "r²SCAN can give a metal moments that are too large, or that the real one lacks, and can choose the wrong order."], "structure": {"cell": {"a": 9.507, "b": 2.648, "c": 6.157, "beta": 104.1}, "sites": [["Co", "2a", 0, 0, 0], ["Co", "2a", 0.0605, 0, 0.6193], ["Co", "2a", 0.342, 0, 0.6778], ["Co", "2a", 0.6735, 0, 0.3573], ["Pt", "2a", 0.3984, 0, 0.2951], ["Pt", "2a", 0.7187, 0, 0.9437]], "relaxed_in": "r²SCAN", "starting_structure": "a calculated one from the Alexandria database"}, "values": {"plasma_frequency_eV": 5.83, "rms_fermi_velocity_1e5_m_per_s": 4.54, "resistivity_times_mean_free_path_1e-16_ohm_m2": 8.62, "lowest_plasma_frequency_eV": 5.28, "highest_plasma_frequency_eV": 6.54, "resistivity_times_mean_free_path_along_best_axis_1e-16_ohm_m2": 6.67, "resistivity_times_mean_free_path_along_worst_axis_1e-16_ohm_m2": 12.1, "spin_polarisation_of_current_percent": 59}, "ground_state": {"method": "r²SCAN", "program": "dft", "energy_above_hull_meV_per_atom": 74, "magnetic_order": "ferromagnetic"}, "notes_on_the_results": {"notes": ["The plasma frequency is 6.54 eV along b, 5.62 at 2° from the normal to the bc plane and 5.28 at 2° from c, with a root mean square of 5.83.", "The resistivity times λ is 6.67 × 10⁻¹⁶ Ω m² along b, 8.66 at 10° from a and 12.1 at 10° from the normal to the ab plane, with a harmonic mean of 8.62.", "The mean plasma frequency is 5.20 eV for the majority spin and 2.65 eV for the minority spin, which add in squares. In these sums the two spins have 0.14 and 0.65 states per eV and atom, with root-mean-square velocities of 9.57 and 2.27 × 10⁵ m/s. With one relaxation time, the current's spin polarisation is 59%, in favour of the majority spin.", "The remaining notes are on the crystal's structure and ground state.", "Another structure of this formula, one from Alexandria in space group Pnma, lies 34 meV per atom below the crystal."]}, "run_times": {"this_property": ["r²SCAN single point with band energies, 9 runs (6 atoms, 1,152 k-points, spin-polarised): from 29 s (bands at 422 k-points) to 92 s (bands at 482 k-points) on 16 vCPUs, summing to 8.9 min.", "BoltzTraP2, band interpolation and Boltzmann transport, 3 runs (6 atoms, 14 bands): from 32 s (264 irreducible k-points) to 48 s (1,926 irreducible k-points) on 4 vCPUs (AMD EPYC), summing to 2.0 min.", "Together these used 2.5 vCPU-hours."]}}